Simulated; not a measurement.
{"formula": "La2Pt2O7", "space_group": "Fd-3m", "property": "quasiparticle band gap", "method": {"name": "G₀W₀ from r²SCAN, without phonons or spin–orbit coupling, but for the values that name the coupling", "program": "dft", "known_error": "In our tests on nine compounds of Fe, Co, Ni, Ru or Pt without moments, whose gaps are under 3 eV, G₀W₀ from r²SCAN missed the measured gap by 0.25 eV on average, and was usually too wide."}, "notes": ["For the gap with spin–orbit coupling, each band edge is moved as the coupling moves it in r²SCAN.", "Excitons absorb light below this gap: by some tens of meV in a covalent semiconductor, by up to several tenths of an eV in an oxide, and by 1 to 4 eV where molecular ions or separate groups, such as NO₂⁻ or VO₄³⁻, hold them.", "The DFT code gives the quasiparticle levels, and our own scripts extrapolate them in plane waves and k-points and interpolate them onto a denser mesh of k-points.", "Coordinates of k are in the reciprocal axes of the conventional cell."], "values": {"band_gap_eV": 2.38, "gap_type": "indirect", "valence_top_at": "X", "conduction_bottom_at": "Γ", "least_direct_gap_eV": 2.76, "least_direct_gap_at": "Γ", "numerical_error_eV": 0.06, "quasiparticle_weight_at_valence_top": 0.74, "quasiparticle_weight_at_conduction_bottom": 0.76, "gap_between_the_same_states_in_r²SCAN_eV": 1.25, "gap_between_the_same_states_with_bare_exchange_eV": 10.4, "band_gap_with_spin_orbit_eV": 2.3, "valence_top_with_spin_orbit_at": "near k = (0.83, 0, 0)", "least_direct_gap_with_spin_orbit_eV": 2.46}, "structure": {"origin_choice": 2, "cell": {"a": 10.541}, "sites": [["La", "16c", 0, 0, 0], ["Pt", "16d", 0.5, 0.5, 0.5], ["O", "8a", 0.125, 0.125, 0.125], ["O", "48f", 0.4188, 0.125, 0.125]], "relaxed_in": "r²SCAN", "starting_structure": "a calculated one from the Materials Project"}, "ground_state": {"method": "r²SCAN", "program": "dft", "energy_above_hull_meV_per_atom": 1, "band_gap_eV": 1.25, "band_gap_with_spin_orbit_eV": 1.19, "magnetic_order": "none"}, "notes_on_the_results": {"notes": ["On 64 k-points, with the screening and the empty bands cut off at 100 eV, G₀W₀'s gap is an unconverged 2.19 eV. Extrapolating the mesh, from 16 and 64 points, changes that by 0.00 eV. Extrapolating the basis, by runs with harder PAW files and cutoffs of up to 260 eV on a coarser mesh, and by a remainder that is fitted to higher cutoffs in small cells, changes it by +0.19 eV. The numerical error is about ±0.06 eV, mostly from the basis."]}, "run_times": {"this_property": ["G₀W₀@r²SCAN quasiparticle energies with their ground state, 4 runs (22 atoms): from 16 s (4 k-points, 765 bands, 100 eV screening cutoff) to 64 s (4 k-points, 1,509 bands, 165 eV screening cutoff) on 4 vCPUs (AMD EPYC), summing to 2.4 min.", "G₀W₀@r²SCAN quasiparticle energies with their ground state, 2 runs (22 atoms): 86 s (4×4×4 k-mesh, 765 bands, 100 eV screening cutoff) and 87 s (4 k-points, 2,887 bands, 260 eV screening cutoff) on 16 vCPUs (AMD EPYC).", "r²SCAN single point with band energies, 2 runs (22 atoms, 3×3×3 k-mesh): 7 s (bands at 4 k-points) and 7 s (bands at 1 k-point) on 4 vCPUs (AMD EPYC).", "r²SCAN+SOC single point with band energies (22 atoms, 3×3×3 k-mesh, with a search for the band edges over many further k-points): 12 s on 16 vCPUs (AMD EPYC).", "Together these used 60 vCPU-minutes."]}}